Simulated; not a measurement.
{"formula": "PbSnTeO6", "space_group": "P-31c", "property": "Bader charges", "method": {"name": "r²SCAN, with Bader's analysis of the density", "program": "our DFT code", "known_error": "In our tests on over 100 crystals, our DFT code's and VASP's mean charges of an element differed by 0.01 e in the median, and by about 0.3 e at most, in perchlorates, where our DFT code's match a calculation with all the electrons."}, "notes": ["A Bader charge is not an oxidation state: in a salt it's usually smaller, and in an alloy it also counts how the atoms share the space.", "Our own script averages the atoms' charges, and gives any maximum of the density on a bond between two like atoms of a non-metal or metalloid to those atoms.", "The values leave out spin–orbit coupling.", "The remaining notes are on the crystal's structure and ground state.", "The gap in r²SCAN is typically 20 to 30% too narrow, by our tests.", "With spin–orbit coupling a gap in r²SCAN is usually too narrow, so it needn't be nearer the real one than the gap without."], "values": {"mean_charges_e": {"Pb": 1.56, "Sn": 2.56, "Te": 3.39, "O": -1.25}, "mean_basin_volumes_Å3": {"Pb": 22.3, "Sn": 10.2, "Te": 8.7, "O": 15.3}}, "structure": {"cell": {"a": 5.348, "c": 10.741}, "sites": [["Pb", "2b", 0, 0, 0], ["Sn", "2c", "1/3", "2/3", 0.25], ["Te", "2d", "2/3", "1/3", 0.25], ["O", "12i", 0.0184, 0.3869, 0.6477]], "relaxed_in": "r²SCAN", "starting_structure": "a calculated one from the Alexandria database"}, "ground_state": {"method": "r²SCAN", "program": "our DFT code", "energy_above_hull_meV_per_atom": 0, "magnetic_order": "none"}, "run_times": {"this_property": ["Our DFT code, r²SCAN single point with Bader charges (18 atoms, 196 k-points): 29 s on 4 vCPUs (Intel Xeon)."]}}